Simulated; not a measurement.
{"formula": "BiRhSe", "space_group": "P2_13", "property": "point defect", "of": {"defect": "S on Se's site"}, "method": {"name": "r²SCAN supercell at one k-point, searched from several starting structures in PBEsol, corrected for its size, and set against HSE06's band edges", "program": "VASP 6.6.1, with our DFT code for the band edges and the permittivity, and pydefect 0.10.1 for the correction", "known_error": "This sort of defect wasn't checked systematically, but donors' levels deeper than 0.1 eV were 0.4 eV from measured ones on average, and anion vacancies' 0.6 eV; formation energies were 0.5 eV off for Schottky and Frenkel pairs, nearly all in halides, and a like calculation of neutral oxygen vacancies was 0.8 eV off."}, "notes": ["Charges from +2 to −2 were calculated, in a supercell of 48 atoms whose images lie 11.0 Å apart. There, at one k-point, VASP relaxed 13 defect structures with PBEsol, and then, with r²SCAN, the best at each charge that the defect held. A relaxation stops, often at its first step in the second functional, once it is predicted to gain under 4 meV more in the first or 8 meV in the second, and that gain is counted. One that runs out of steps may have up to 50 meV left. The size correction (after Kumagai and Oba) uses a static permittivity of 35.", "An electron that might trap itself beside it wasn't sought. Only the nearest neighbours are listed, so longer bonds may be left out.", "The remaining notes are on the crystal's structure and ground state.", "The ground state's two gaps alone don't show whether spin–orbit coupling has inverted the bands.", "Without spin–orbit coupling, the gap in r²SCAN of a compound of Pb, Bi or Po can be far wider than the real one, as it is in PbTe and Bi₂Te₃.", "With spin–orbit coupling a gap in r²SCAN is usually too narrow, unless the bands are inverted, so it needn't be nearer the real one than the gap without."], "values": {"host_band_gap_eV": 0.7, "stable_charges": [0], "transition_levels": [], "formation_energy_with_fermi_level_at_valence_band_top_eV": {"0": 0.11}, "formation_energy_with_fermi_level_in_mid_gap_eV": 0.11, "growth_for_these_energies": {"favours_the_defect": "most", "chemical_potentials_from_elements_at_0_K_eV": {"S": -0.62, "Se": -0.56}, "in_equilibrium_with": ["solid BiRhS from the Materials Project"]}}, "structure": {"cell": {"a": 6.34}, "sites": [["Bi", "4a", 0.3709, 0.3709, 0.3709], ["Rh", "4a", 0.0127, 0.0127, 0.0127], ["Se", "4a", 0.6219, 0.6219, 0.6219]], "relaxed_in": "r²SCAN", "starting_structure": "a calculated one from the Materials Project"}, "ground_state": {"method": "r²SCAN", "program": "our DFT code", "energy_above_hull_meV_per_atom": 0, "magnetic_order": "none"}, "notes_on_the_results": {"notes": ["Aligned by the mean electrostatic potential, HSE06's valence-band top lies 0.23 eV below r²SCAN's, and its conduction-band bottom 0.03 eV above r²SCAN's, whose gap is 0.44 eV with the supercell's settings. These values leave out spin–orbit coupling, which narrows the ground state's gap by 0.11 eV. Unless it is said below, a deep level stays put while those edges move, so its depth changes by that edge's shift.", "The defect is neutral at every Fermi level, with no level in the gap.", "At a charge of 0, it has 3 Rh at 2.49 to 2.53 Å and 1 Bi at 2.69 Å, where Se had 3 Rh at 2.56 Å and 1 Bi at 2.76 Å."]}, "run_times": {"this_property": ["Our DFT code, HSE06 single point with band energies (12 atoms, 54 k-points, bands at 4 k-points): 3.2 min on 16 vCPUs (Intel Xeon).", "Our DFT code, HSE06 single point (12 atoms, 54 k-points): 29 s on 16 vCPUs (Intel Xeon).", "Our DFT code, r²SCAN single point with band energies (12 atoms, 5×5×5 k-mesh, bands at 4 k-points): 16 s on 4 vCPUs (Intel Xeon).", "Our DFT code, r²SCAN DFPT Γ-point phonons, permittivity and Born charges with their ground state (12 atoms, 250 k-points, 360-point k-mesh for the field's response in a reduced basis): 33 min on 16 vCPUs (Intel Xeon).", "pydefect, finite-size charge corrections, 12 runs: 1 to 2 s each on 4 vCPUs (AMD EPYC), summing to 23 s.", "Its runs, timed or not, include those on the perfect crystal, and any on an element, but not those behind its hull of competing phases."]}}